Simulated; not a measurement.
{"formula": "CsCu3TiSe4", "space_group": "P2_1/m", "property": "electric field gradients and quadrupole couplings", "method": {"name": "r²SCAN+rVV10", "program": "dft", "known_error": "In our tests on 74 crystals, 83 quadrupole couplings of various elements lay typically 10% from the measured ones, and within 25% four times in five, though small ones can be far off."}, "notes": ["The gradients are for atoms at rest. Vzz is the tensor's principal value of largest size. A coupling is the size of eQVzz/h, for the isotope's tabulated quadrupole moment Q (Stone, IAEA, INDC(NDS)-0833, 2021). A site's number counts its element's sites in the structure's order.", "The remaining notes are on the crystal's structure and ground state.", "r²SCAN+rVV10 puts Cu's and Ag's filled d levels too high, so such a compound's gap is typically 0.6 to 1.1 eV too narrow, and can close."], "caution": "Some of these results are doubtful; see the notes after them.", "values": {"sites": {"Cs": {"Vzz_1e21_V_per_m2": 1.57, "asymmetry": 0.86, "isotope": "133Cs", "quadrupole_coupling_size_MHz": 0.13, "highest_NQR_line_MHz": 0.026}, "Cu1": {"Vzz_1e21_V_per_m2": 2.42, "asymmetry": 0.9, "Vzz_axis": "towards a neighbouring Se", "isotope": "63Cu", "quadrupole_coupling_size_MHz": 12.8, "highest_NQR_line_MHz": 7.23}, "Cu2": {"Vzz_1e21_V_per_m2": 2.35, "asymmetry": 0.49, "Vzz_axis": "at 68° to its shortest bond (to Se)", "isotope": "63Cu", "quadrupole_coupling_size_MHz": 12.5, "highest_NQR_line_MHz": 6.51}, "Ti": {"Vzz_1e21_V_per_m2": -0.85, "asymmetry": 0.0, "isotope": "49Ti", "quadrupole_coupling_size_MHz": 5.1, "highest_NQR_line_MHz": 1.09}, "Se1": {"Vzz_1e21_V_per_m2": -10.9, "asymmetry": 0.29}, "Se2": {"Vzz_1e21_V_per_m2": 11.4, "asymmetry": 0.31}, "Se3": {"Vzz_1e21_V_per_m2": -11.4, "asymmetry": 0.09}}}, "structure": {"cell": {"a": 5.773, "b": 7.68, "c": 10.146, "beta": 106.28}, "sites": [["Cs", "2e", 0.1988, 0.25, 0.3806], ["Cu", "2e", 0.6529, 0.25, 0.8032], ["Cu", "4f", 0.2814, 0.5103, 0.0026], ["Ti", "2e", 0.1467, 0.25, 0.7933], ["Se", "2e", 0.026, 0.25, 0.0067], ["Se", "2e", 0.8036, 0.25, 0.6042], ["Se", "4f", 0.3866, 0.5063, 0.7865]], "relaxed_in": "r²SCAN+rVV10", "starting_structure": "a calculated one from the Materials Project"}, "ground_state": {"method": "r²SCAN+rVV10", "program": "dft", "energy_above_hull_meV_per_atom": 0, "magnetic_order": "none"}, "notes_on_the_results": {"notes": ["By Löwdin's projections, Cu1's d orbitals hold 9.77 electrons, and dxy + dx²−y² − (dxz + dyz)/2 − dz² is +0.02, with z along the axis of Vzz; Cu2's d orbitals hold 9.81 electrons, and dxy + dx²−y² − (dxz + dyz)/2 − dz² is 0.00, with z along the axis of Vzz. These counts move charge from anions to cations, so they compare only between sites with like neighbours, and to about 0.03 electron. A positive imbalance makes Vzz more positive, but uneven p orbitals, which aren't counted, often outweigh it.", "Where the asymmetry is near 1, Vzz's sign and axis say little.", "The remaining notes are on the crystal's structure and ground state.", "Learned potentials relaxed some other structures of this formula and put them higher, and DFT didn't calculate them, so one may still be lower."]}, "run_times": {"this_property": ["r²SCAN+rVV10 single point with electric field gradients (18 atoms, 90 k-points): 23 s on 16 vCPUs (AMD EPYC).", "r²SCAN+rVV10 single point (18 atoms, 90 k-points): 30 s on 16 vCPUs (AMD EPYC).", "Together these used 14 vCPU-minutes."]}}